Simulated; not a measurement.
{"formula": "AgInHfS3", "space_group": "Cmcm", "property": "electric field gradients and quadrupole couplings", "method": {"name": "r²SCAN", "program": "dft", "known_error": "In our tests on 74 crystals, 83 quadrupole couplings of various elements lay typically 10% from the measured ones, and within 25% four times in five, though small ones can be far off."}, "notes": ["The gradients are for atoms at rest. Vzz is the tensor's principal value of largest size. A coupling is the size of eQVzz/h, for the isotope's tabulated quadrupole moment Q (Stone, IAEA, INDC(NDS)-0833, 2021). A site's number counts its element's sites in the structure's order.", "Spin–orbit coupling is left out, which can move the gradients at and beside In and Hf. In our tests it moved some heavy elements' by next to nothing, and Bi's in Bi₂Se₃ by over half.", "The remaining notes are on the crystal's structure and ground state.", "r²SCAN puts Cu's and Ag's filled d levels too high, so such a compound's gap is typically 0.6 to 1.1 eV too narrow, and can close."], "structure": {"cell": {"a": 3.645, "b": 15.316, "c": 10.019}, "sites": [["Ag", "4c", 0, 0.3082, 0.25], ["In", "4c", 0, 0.6674, 0.25], ["Hf", "4a", 0, 0, 0], ["S", "4c", 0, 0.0406, 0.25], ["S", "8f", 0, 0.3871, 0.032]], "relaxed_in": "r²SCAN", "starting_structure": "a calculated one from the Open Quantum Materials Database"}, "values": {"sites": {"Ag": {"Vzz_1e21_V_per_m2": -8.56, "asymmetry": 0.63}, "In": {"Vzz_1e21_V_per_m2": -14.1, "asymmetry": 0.72, "Vzz_axis": "along b", "isotope": "115In", "quadrupole_coupling_size_MHz": 263, "highest_NQR_line_MHz": 41.9}, "Hf": {"Vzz_1e21_V_per_m2": 16.1, "asymmetry": 0.07, "isotope": "177Hf", "quadrupole_coupling_size_MHz": 1316, "highest_NQR_line_MHz": 282}, "S1": {"Vzz_1e21_V_per_m2": 1.69, "asymmetry": 0.21, "isotope": "33S", "quadrupole_coupling_size_MHz": 2.84, "highest_NQR_line_MHz": 1.43}, "S2": {"Vzz_1e21_V_per_m2": 3.42, "asymmetry": 0.36, "isotope": "33S", "quadrupole_coupling_size_MHz": 5.73, "highest_NQR_line_MHz": 2.93}}}, "ground_state": {"method": "r²SCAN", "program": "dft", "energy_above_hull_meV_per_atom": 71, "magnetic_order": "none"}, "notes_on_the_results": {"notes": ["By Löwdin's projections, In's p orbital along the axis of Vzz holds 0.64 electrons, and the two across it 0.42 each on average. These counts move charge from anions to cations, so they compare only between sites with like neighbours, and to about 0.03 electron. In our tests such counts followed large changes of a gradient, but not always those of about 10%."]}, "run_times": {"this_property": ["r²SCAN single point with electric field gradients (12 atoms, 144 k-points): 19 s on 4 vCPUs (AMD EPYC).", "r²SCAN single point (12 atoms, 144 k-points): 29 s on 4 vCPUs (AMD EPYC).", "Together these used 3.2 vCPU-minutes."]}}